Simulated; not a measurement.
{"formula": "Ge2SeS", "space_group": "Pmc2_1", "property": "point defect", "of": {"defect": "N on S's site"}, "method": {"name": "r²SCAN+rVV10 supercell at one k-point, searched from several starting structures in PBEsol, corrected for its size, and set against HSE06's band edges", "program": "VASP 6.6.1, with our DFT code for the band edges and the permittivity, and pydefect 0.10.1 for the correction", "known_error": "Twenty-four acceptors' levels were 0.26 eV from measured ones on average, and mostly too deep, and localised holes were up to 0.8 eV too deep; formation energies were 0.5 eV off for Schottky and Frenkel pairs, nearly all in halides, and a like calculation of neutral oxygen vacancies was 0.8 eV off."}, "notes": ["Charges from +1 to −1 were calculated, in a supercell of 48 atoms whose images lie 9.7 Å apart. There, at one mean-value k-point, away from Γ, VASP relaxed seven defect structures with PBEsol, and then, with r²SCAN+rVV10, the best at each charge that the defect held. A relaxation stops, often at its first step in the second functional, once it is predicted to gain under 4 meV more in the first or 8 meV in the second, and that gain is counted. One that runs out of steps may have up to 50 meV left. The size correction (after Kumagai and Oba) uses a static permittivity of 17 to 22 by axis.", "N₂ is taken as no richer than at 1000 K and 1 bar, and all else is at 0 K.", "Only the nearest neighbours are listed, so longer bonds may be left out.", "The remaining notes are on the crystal's structure and ground state.", "The gap in r²SCAN+rVV10 is typically 20 to 30% too narrow, by our tests."], "caution": "Some of these results are doubtful; see the notes after them.", "values": {"host_band_gap_eV": 1.55, "stable_charges": [0, -1], "further_charges_may_be_stable": true, "transition_levels": [{"charges": "0/-1", "above_valence_band_eV": 0.31, "below_conduction_band_eV": 1.24}], "formation_energy_with_fermi_level_at_valence_band_top_eV": {"+1": 2.42, "0": 2.3, "-1": 2.62}, "formation_energy_with_fermi_level_in_mid_gap_eV": 1.84, "growth_for_these_energies": {"favours_the_defect": "most", "chemical_potentials_from_elements_at_0_K_eV": {"N": -1.03, "S": -0.6}, "in_equilibrium_with": ["the phases into which the crystal would decompose, in its place", "elemental Ge", "N₂ gas at 1000 K and 1 bar", "solid GeSe from Alexandria"]}, "unpaired_electrons": {"0": 1, "-1": 0}}, "structure": {"cell": {"a": 3.703, "b": 4.499, "c": 10.748}, "sites": [["Ge", "2a", 0, 0.1086, 0], ["Ge", "2b", 0.5, 0.3558, 0.2485], ["Se", "2a", 0, 0.2617, 0.7685], ["S", "2b", 0.5, 0.2392, 0.4682]], "relaxed_in": "r²SCAN+rVV10", "starting_structure": "a calculated one from the Materials Project"}, "ground_state": {"method": "r²SCAN+rVV10", "program": "our DFT code", "energy_above_hull_meV_per_atom": 31, "magnetic_order": "none"}, "notes_on_the_results": {"notes": ["Aligned by the mean electrostatic potential, HSE06's valence-band top lies 0.11 eV below r²SCAN+rVV10's, and its conduction-band bottom 0.21 eV above r²SCAN+rVV10's, whose gap is 1.24 eV with the supercell's settings. Unless it is said below, a deep level stays put while those edges move, so its depth changes by that edge's shift.", "At the level (0/−1) the hole is localised on and around one Ge (one with 1 N and 2 Se neighbours). Its energy is taken from the orbital that it empties, in the distorted cell with that orbital filled, since r²SCAN would spread it out, and moves with the valence-band top from r²SCAN to HSE06. In our tests holes that spread this far over their neighbours came out 0.2 to 0.3 eV too deep in a cell of the usual size. So this acceptor may really be shallow. It isn't known whether the defect can turn positive, since no starting structure put a second hole into the first one's distortion.", "At a charge of −1, it has 3 Ge at 1.94 Å, where S had 3 Ge at 2.42 to 2.45 Å, and lies 0.4 Å off the site. At a charge of 0 the defect has the localised hole. 28% of its orbital is on one Ge, with 12% on one N and 18% in all on two Se nearby. The Ge's bond to N, of 1.93 Å, shortens by 0.05 Å, and its 2 bonds to Se, of 2.60 Å, shorten by 0.12 Å. The Ge moves 0.24 Å relative to those neighbours.", "These energies put the crystal 31 meV per atom above its competing phases of other formulas, so it is taken as level with them, which narrows the chemical potentials' range or fixes them.", "The following capture's numbers are only for information, and aren't settled, since the carrier is loosely trapped, and in GaN such a one's emission came out 0.8 eV too low. At a charge of 0 the defect can capture an electron from the conduction-band bottom, which frees 1.24 eV. The atoms then move, by 3.8 amu^½ Å in mass-weighted distance, and give 0.37 eV to phonons, so the emission peaks at 0.87 eV. Of that relaxation, 0.07 eV is the correction for the cell's size, mostly for the ions' polarisation beyond it. The motion and its forces are only those within the cell. By the forces that set off that motion, the phonons' mean energy is 36 meV, and so the Huang–Rhys factor is 10. That makes the band 0.27 eV wide at half its height in the cold, and 0.35 eV at 300 K. The two states' parabolas cross 0.50 eV up, which is the classical barrier to capture without light. Any error in HSE06's gap passes into these energies."]}, "run_times": {"this_property": ["Our DFT code, r²SCAN single point, 2 runs (8 atoms): 10 s (60 k-points) and 10 s (210 k-points) on 4 vCPUs (Intel Xeon 6975P-C).", "Our DFT code, r²SCAN single point with band energies, 5 runs (8 atoms): from 6 s (60 k-points, bands at 10 k-points) to 17 s (60 k-points, bands at 84 k-points) on 4 vCPUs, summing to 50 s.", "Our DFT code, HSE06 single point with band energies (8 atoms, 96 k-points, bands at 4 k-points): 69 s on 16 vCPUs (AMD EPYC).", "Our DFT code, r²SCAN DFPT Γ-point phonons, permittivity and Born charges with their ground state (8 atoms, 120 k-points, 360-point k-mesh for the density and further k-points of its own for the field's response): 1.8 min on 16 vCPUs (AMD EPYC).", "pydefect, finite-size charge corrections, 11 runs: 2 to 6 s each on 4 vCPUs (AMD EPYC), summing to 37 s.", "Its runs, timed or not, include those on the perfect crystal, and any on an element, but not those behind its hull of competing phases."]}}